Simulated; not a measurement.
{"formula": "BiTeI", "space_group": "P3m1", "property": "relaxed structure and ground state", "method": {"name": "r²SCAN", "program": "dft", "spin_orbit_shift_from": {"band gap": "r²SCAN+SOC", "formation energy": "r²SCAN+SOC"}, "in_general": "The crystal is relaxed with density functional theory in a plane-wave PAW code, using r²SCAN, a meta-GGA functional, with spin. DFT starts from a learned potential's guess (PET-MAD or PET-OMat) where that lies near the starting structure, and from the starting structure too where the guess goes far. A few collinear magnetic orders are tried wherever a moment survives, and the relaxation keeps the starting symmetry unless such an order lowers it. All this is at 0 K, for perfectly ordered crystals, without zero-point energy, spin–orbit coupling, a Hubbard U or long-range dispersion forces.", "caveats": ["It is sometimes given in P3, a subgroup of this structure's P3m1."]}, "values": {"volume_Å3_per_atom": 40.57, "density_g_per_cm3": 6.32, "formation_energy_eV_per_atom": -0.421, "cohesive_energy_eV_per_atom": 2.36, "band_gap_eV": 1.56, "least_direct_gap_eV": 1.64, "formation_energy_with_spin_orbit_eV_per_atom": -0.342, "band_gap_with_spin_orbit_eV": 0.48, "magnetic_order": "none"}, "structure": {"cell": {"a": 4.397, "c": 7.27}, "sites": [["Bi", "1a", 0, 0, 0], ["Te", "1b", "1/3", "2/3", 0.2325], ["I", "1c", "2/3", "1/3", 0.7124]], "relaxed_in": "r²SCAN", "starting_structure": "a calculated one from the Materials Project", "before_relaxation": {"space_group": "P3m1", "cell": {"a": 4.396, "c": 7.223}, "sites": [["Bi", "1a", 0, 0, 0], ["Te", "1b", "1/3", "2/3", 0.2345], ["I", "1c", "2/3", "1/3", 0.7102]]}}, "notes_on_the_results": {"notes": ["Relaxed BiTeI: space group P3m1, 3 atoms in the primitive cell, 40.57 Å³ per atom, 6.32 g/cm³", "Neighbours: Bi has 3 Te at 3.05 Å and 3 I at 3.29 Å [BiTe₃I₃ octahedron, angles 84 to 92°]. Te has 3 Bi at 3.05 Å. I has 3 Bi at 3.29 Å.", "The strongest bonds, judged by their lengths, form layers, and the shortest contact between those is Te–I at 4.31 Å.", "Formation energy: −0.421 eV per atom, from rhombohedral Bi (space group R-3m), trigonal Te (space group P3_121) and solid I₂ (space group Cmce).", "Magnetism: no moments survive from a start with parallel spins.", "Band gap (r²SCAN): 1.56 eV, indirect, from a point near k = (0.05, 0.05, 0.5) to A. At their nearest, the two edges' k-points lie 0.15 Å⁻¹ apart. The least direct gap is 1.64 eV, at A. Here k is in the reciprocal axes of the conventional cell.", "Band gap in r²SCAN, with spin–orbit coupling: 0.48 eV, against 1.56 eV without it. With it the least direct gap is 0.53 eV. The gaps alone don't show whether the coupling has inverted the bands.", "In r²SCAN the coupling raises the formation energy by 0.079 eV per atom, to −0.342."]}, "run_times": {"this_calculation": ["r²SCAN single point, 2 runs (3 atoms): 3 s (75 k-points) and 24 s (108 k-points, spin-polarised) on 4 vCPUs (Intel Xeon).", "r²SCAN relaxation, 2 runs (3 atoms): 25 s (375 k-points, 3 steps) and 28 s (108 k-points, 8 steps) on 4 vCPUs (Intel Xeon).", "r²SCAN single point with band energies, 3 runs (3 atoms, 108 k-points): from 11 s (bands at 18 k-points) to 18 s (bands at 11 k-points) on 4 vCPUs (Intel Xeon), summing to 41 s.", "r²SCAN+SOC single point with band energies (3 atoms, 75 k-points, bands at 10 k-points): 18 s on 4 vCPUs (Intel Xeon).", "r²SCAN+SOC single point with band energies (3 atoms, 75 k-points, with a search for the band edges over many further k-points): 78 s on 16 vCPUs (Intel Xeon).", "Together these used 30 vCPU-minutes."]}}